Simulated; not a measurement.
{"material": "amorphous SiO₂/largely crystalline HfO₂ with an oxide layer of 50% Gd and 50% La", "family": "dipole layers between amorphous silica and largely crystalline hafnia", "design": {"dopant": "La", "codopant": "Gd", "share": 50}, "added_cations_1e14_per_cm2": {"Gd": 3.63, "La": 3.63}, "method": "Learned potentials made this structure. NEP89 quenched the two films, and PET-MAD relaxed them, and then, with every mass set to 25 u, melted the middle of the stack at 5000 K, held it at 3200 K for 4.5 ps, cooled it to 1400 K in 9 ps and then to 100 K, and relaxed it. r²SCAN in VASP at 420 eV (PAW, Γ point, dipole correction) then relaxed it for up to 12 steps, towards 0.12 eV/Å. Atoms tagged 0 stayed where the potentials put them, and those tagged 2 moved as one body. A threshold shift is the vacuum step of a blank, which is the same stack with a layer of HfO₂, less this stack's. The learned potential is poor for open 4f shells, so it melted Y in place of Gd, and only the DFT relaxation tells the two apart. There Gd is trivalent, with its 4f electrons held in the core, so their levels are left out of the gap. Our DFT code has no PAW file of Eu, Gd or Yb with 4f in the core, so VASP calculated these cells. The undoped ones are our DFT code's.", "check_against_measurements": "This method missed its check: for six elements, differences between mean shifts were 0.32 V off, where 0.25 was allowed and predicting no change gives 0.44. That supports a large change's direction, and not its size. The other quantities are unchecked. Measured with Gd alone, in other stacks: about −0.35 V from a cap of unknown dose, though +0.11 V without the gate's silicon overlayer (Caraveo-Frescas et al., Applied Physics Letters, 2012).", "limits": "There is no silicon channel, gate metal or fixed charge, and the layer was put at the interface by hand. The potentials have no explicit long-range electrostatics. PET-MAD's energies favour large dipoles more than r²SCAN's do, so it probably exaggerates differences between layers. The slab's free faces can set its gap. The melt's height is fixed by an assumed volume for each oxide, which the added thickness mostly repeats.", "note": "This is one small glass. Its step scatters from glass to glass by 0.6 to 1.2 V, depending on the layer, so only the mean of many is a prediction. A state's shares are of its weight inside VASP's PAW spheres, and another division would give other shares.", "zero_of_the_shifts": "The blank only adds HfO₂ to HfO₂, which should shift nothing, yet its vacuum step lies 0.26 ± 0.05 V from that of the stack with no layer, for an unknown cause. So the zero of these shifts is unsure by about that much, and those from the blank were mostly more negative than the measured ones.", "threshold_shift_of_all_cells_V": {"mean": -0.617, "standard_error": 0.077, "cells": 128, "mean_from_the_stack_with_no_layer": -0.352}, "r2SCAN": {"vacuum_step_hafnia_less_silica_eV": -2.335, "slab_gap_eV": 3.781, "highest_filled_state_shares": {"O": 0.95, "Si": 0.0, "Hf": 0.02, "La": 0.01, "Gd": 0.01}, "lowest_empty_state_shares": {"O": 0.14, "Si": 0.0, "Hf": 0.86, "La": 0.0, "Gd": 0.0}, "threshold_shift_V": 1.045, "largest_force_left_eV_per_angstrom": 0.145, "dopants": {"Gd": {"effective_coordination_number": 5.63, "oxygen_bond_angstrom": 2.33, "share_of_its_oxygens_on_Si": 0.53, "share_of_its_oxygens_on_Hf": 0.4}, "La": {"effective_coordination_number": 4.89, "oxygen_bond_angstrom": 2.406, "share_of_its_oxygens_on_Si": 0.61, "share_of_its_oxygens_on_Hf": 0.39}}, "Si_O_Si_bridges": 38, "oxygens_on_one_Si": 20, "O_O_bonds": 0}, "structure_from_the_learned_potentials": {"cell_angstrom": [10.5, 10.5, 29.0], "elements": "O O O Si O Si Si Si Si O O O Si O O Si O O Si O Si O O Si O Si O Si O Si O O O O O Si O O Si O Si O O O O O O Si O O O O O O O Si O Si Si Si Si O Si O O O O O Si O O O O Hf O Hf Hf O O O O O O O O O Hf Hf O O O Hf O Hf O O O O Hf O Hf O O O Hf O Hf Hf O O O O Hf Hf Hf O Hf Hf O Hf O O O Hf Hf Hf O O O Hf O Hf O O O O O O O O Hf O O O La La O La O O O Gd O O O Gd La O O O O O Gd Gd", "tags": "10100111100101111100001100001000111111010101001000010001111010110101010022122122122221112121112222212211211121221221111211112212122111212111122211111111111111111111", "positions_angstrom": [[3.099, 5.426, 9.817], [8.64, 5.703, 7.439], [4.364, 9.684, 8.249], [5.654, 4.928, 6.629], [6.681, 10.021, 8.739], [5.368, 0.434, 8.686], [3.718, 7.534, 15.435], [2.937, 4.906, 19.016], [1.72, 4.9, 9.161], [6.353, 4.644, 8.076], [8.553, 8.902, 7.321], [0.907, 3.756, 12.931], [1.719, 0.686, 8.42], [9.404, 1.124, 11.511], [7.374, 6.223, 11.652], [10.415, 0.272, 10.518], [4.231, 6.094, 12.058], [1.986, 9.748, 9.056], [2.967, 1.622, 5.851], [2.766, 3.223, 5.54], [8.082, 9.222, 8.818], [2.188, 3.916, 7.909], [7.829, 7.871, 9.66], [0.294, 4.807, 11.843], [8.873, 7.211, 5.292], [7.969, 4.474, 8.286], [9.904, 9.843, 5.28], [2.728, 4.519, 6.494], [9.226, 4.577, 12.2], [0.227, 0.651, 5.821], [0.451, 7.987, 6.662], [4.494, 1.259, 5.358], [6.814, 3.622, 12.131], [9.384, 9.945, 9.57], [8.2, 4.418, 9.864], [3.212, 8.736, 8.86], [0.933, 1.351, 9.731], [6.253, 8.564, 11.758], [8.563, 2.838, 5.898], [8.048, 8.066, 16.146], [8.208, 5.837, 5.868], [4.756, 0.059, 14.239], [2.876, 1.287, 7.445], [5.252, 7.239, 14.937], [8.455, 3.114, 7.512], [5.592, 3.574, 5.764], [9.519, 1.422, 19.599], [9.53, 8.482, 6.108], [0.432, 0.506, 7.437], [6.58, 5.996, 5.821], [1.726, 0.815, 5.159], [3.38, 8.016, 10.307], [4.114, 5.325, 6.755], [0.811, 6.047, 8.448], [7.326, 1.817, 5.483], [6.715, 7.41, 10.747], [4.963, 1.072, 10.087], [4.056, 6.536, 10.548], [3.466, 0.021, 15.195], [1.43, 6.865, 7.196], [8.925, 0.283, 12.874], [1.761, 5.754, 6.045], [7.77, 4.673, 11.425], [0.771, 4.322, 10.351], [8.563, 4.352, 5.213], [3.493, 9.08, 16.062], [5.712, 1.647, 7.597], [5.519, 6.718, 9.863], [5.797, 2.002, 6.026], [0.902, 10.093, 11.649], [2.737, 7.598, 7.826], [9.898, 2.016, 5.517], [8.329, 3.016, 22.028], [9.803, 10.015, 23.412], [3.129, 3.796, 17.861], [9.805, 3.015, 23.412], [1.966, 8.265, 22.309], [1.638, 8.395, 20.001], [0.599, 4.763, 23.78], [3.079, 6.515, 22.024], [1.048, 2.487, 17.889], [5.8, 6.517, 21.831], [8.658, 1.266, 23.841], [3.406, 4.765, 23.839], [8.327, 6.518, 22.028], [0.901, 6.242, 12.275], [8.081, 1.247, 18.141], [2.96, 8.341, 18.289], [0.598, 8.266, 23.783], [1.055, 2.327, 15.151], [5.798, 10.016, 21.831], [5.601, 10.008, 19.703], [6.926, 8.356, 20.111], [1.902, 3.742, 16.197], [0.552, 3.014, 21.824], [5.847, 1.265, 23.788], [3.081, 3.016, 22.024], [8.658, 8.268, 23.841], [4.552, 3.014, 23.414], [4.329, 1.889, 19.519], [7.216, 1.267, 22.316], [3.405, 1.266, 23.838], [2.066, 6.276, 18.695], [1.523, 10.044, 17.961], [7.217, 4.766, 22.314], [4.438, 7.978, 19.586], [5.869, 3.098, 19.7], [0.244, 10.029, 19.603], [0.55, 10.014, 21.825], [6.932, 4.804, 20.25], [0.55, 6.516, 21.826], [8.659, 4.768, 23.84], [8.153, 8.347, 18.166], [7.214, 8.267, 22.318], [1.968, 4.764, 22.309], [1.636, 1.201, 20.128], [0.294, 2.998, 19.714], [9.598, 6.722, 15.881], [6.841, 1.246, 20.139], [4.55, 10.015, 23.415], [0.362, 4.972, 15.814], [7.394, 0.65, 13.248], [4.492, 5.027, 19.494], [5.872, 6.531, 19.765], [1.967, 1.266, 22.308], [9.803, 6.516, 23.412], [9.556, 8.328, 19.862], [5.847, 4.765, 23.785], [3.394, 2.662, 12.732], [4.55, 6.514, 23.415], [5.802, 3.015, 21.83], [2.831, 1.345, 18.346], [0.133, 8.22, 15.146], [6.843, 2.868, 17.995], [3.405, 8.265, 23.837], [9.793, 6.962, 17.826], [0.598, 1.266, 23.78], [6.788, 6.675, 18.018], [9.955, 4.779, 19.614], [9.43, 10.003, 17.889], [0.199, 6.621, 19.653], [3.078, 10.016, 22.025], [8.327, 10.016, 22.028], [5.846, 8.265, 23.79], [5.995, 5.481, 16.186], [5.431, 1.732, 12.201], [3.704, 6.867, 16.939], [6.716, 8.908, 13.906], [2.049, 10.376, 14.346], [3.467, 4.455, 15.223], [9.088, 9.173, 12.947], [0.2, 0.295, 16.023], [9.927, 0.948, 13.978], [8.129, 5.336, 15.297], [8.989, 1.756, 16.459], [2.925, 4.955, 13.213], [9.352, 3.338, 14.645], [1.986, 4.33, 20.195], [2.661, 7.202, 14.281], [3.256, 1.193, 16.334], [3.963, 10.113, 18.565], [6.843, 10.059, 18.1], [1.541, 1.588, 12.927], [0.944, 8.366, 13.148]]}, "structure_after_r2SCAN": {"cell_angstrom": [10.5, 10.5, 29.0], "elements": "O O O Si O Si Si Si Si O O O Si O O Si O O Si O Si O O Si O Si O Si O Si O O O O O Si O O Si O Si O O O O O O Si O O O O O O O Si O Si Si Si Si O Si O O O O O Si O O O O Hf O Hf Hf O O O O O O O O O Hf Hf O O O Hf O Hf O O O O Hf O Hf O O O Hf O Hf Hf O O O O Hf Hf Hf O Hf Hf O Hf O O O Hf Hf Hf O O O Hf O Hf O O O O O O O O Hf O O O La La O La O O O Gd O O O Gd La O O O O O Gd Gd", "tags": "10100111100101111100001100001000111111010101001000010001111010110101010022122122122221112121112222212211211121221221111211112212122111212111122211111111111111111111", "positions_angstrom": [[3.09, 5.44, 9.829], [8.64, 5.703, 7.439], [4.38, 9.668, 8.169], [5.654, 4.928, 6.629], [6.681, 10.021, 8.739], [5.357, 0.417, 8.647], [3.852, 7.377, 15.339], [3.115, 4.699, 18.873], [1.724, 4.898, 9.148], [6.353, 4.644, 8.076], [8.553, 8.902, 7.321], [0.96, 3.608, 12.837], [1.719, 0.686, 8.42], [9.437, 1.079, 11.482], [7.413, 6.189, 11.652], [10.431, 0.241, 10.468], [4.283, 6.114, 12.016], [2.019, 9.757, 9.051], [2.967, 1.622, 5.851], [2.766, 3.223, 5.54], [8.082, 9.222, 8.818], [2.188, 3.916, 7.909], [7.869, 7.865, 9.663], [0.306, 4.693, 11.809], [8.873, 7.211, 5.292], [7.969, 4.474, 8.286], [9.904, 9.843, 5.28], [2.728, 4.519, 6.494], [9.244, 4.466, 12.191], [0.227, 0.651, 5.821], [0.451, 7.987, 6.662], [4.494, 1.259, 5.358], [6.802, 3.584, 12.096], [9.388, 9.948, 9.528], [8.215, 4.401, 9.86], [3.239, 8.743, 8.826], [0.956, 1.354, 9.737], [6.28, 8.544, 11.721], [8.563, 2.838, 5.898], [8.206, 7.804, 16.028], [8.208, 5.837, 5.868], [4.943, -0.062, 14.166], [2.876, 1.287, 7.445], [5.374, 7.102, 14.794], [8.455, 3.114, 7.512], [5.592, 3.574, 5.764], [9.689, 1.184, 19.446], [9.53, 8.482, 6.108], [0.432, 0.506, 7.437], [6.58, 5.996, 5.821], [1.726, 0.815, 5.159], [3.438, 8.033, 10.277], [4.114, 5.325, 6.755], [0.811, 6.047, 8.448], [7.326, 1.817, 5.483], [6.756, 7.374, 10.73], [4.899, 1.028, 10.046], [4.094, 6.544, 10.506], [3.628, -0.136, 15.079], [1.43, 6.865, 7.196], [9.021, 0.196, 12.83], [1.761, 5.754, 6.045], [7.789, 4.628, 11.422], [0.779, 4.269, 10.309], [8.563, 4.352, 5.213], [3.661, 8.931, 15.95], [5.712, 1.647, 7.597], [5.565, 6.692, 9.831], [5.797, 2.002, 6.026], [0.928, 10.007, 11.549], [2.737, 7.598, 7.826], [9.898, 2.016, 5.517], [8.491, 2.751, 21.862], [9.964, 9.75, 23.246], [3.289, 3.641, 17.685], [9.966, 2.75, 23.247], [2.127, 8.0, 22.143], [1.834, 8.164, 19.888], [0.76, 4.498, 23.614], [3.24, 6.25, 21.859], [1.241, 2.289, 17.765], [5.961, 6.252, 21.665], [8.819, 1.002, 23.675], [3.568, 4.5, 23.673], [8.489, 6.254, 21.863], [0.898, 6.126, 12.264], [8.25, 0.959, 18.003], [3.155, 8.164, 18.194], [0.76, 8.001, 23.617], [1.247, 2.158, 15.023], [5.96, 9.751, 21.666], [5.818, 9.668, 19.558], [7.144, 8.061, 19.983], [2.097, 3.572, 16.051], [0.714, 2.75, 21.659], [6.008, 1.0, 23.622], [3.242, 2.751, 21.858], [8.82, 8.003, 23.675], [4.714, 2.749, 23.249], [4.41, 1.868, 19.344], [7.377, 1.002, 22.15], [3.567, 1.001, 23.672], [2.261, 6.084, 18.578], [1.711, 9.79, 17.854], [7.379, 4.501, 22.149], [4.679, 7.767, 19.427], [6.058, 2.84, 19.543], [0.419, 9.776, 19.463], [0.711, 9.749, 21.66], [7.104, 4.541, 20.1], [0.712, 6.251, 21.66], [8.82, 4.503, 23.674], [8.357, 8.069, 18.022], [7.375, 8.002, 22.152], [2.129, 4.499, 22.143], [1.792, 0.957, 19.99], [0.457, 2.76, 19.56], [9.794, 6.523, 15.718], [6.969, 0.963, 19.988], [4.711, 9.75, 23.25], [0.578, 4.818, 15.664], [7.53, 0.624, 13.281], [4.663, 4.824, 19.354], [6.065, 6.258, 19.609], [2.128, 1.001, 22.143], [9.965, 6.251, 23.246], [9.764, 8.05, 19.723], [6.009, 4.5, 23.619], [3.542, 2.572, 12.673], [4.712, 6.249, 23.249], [5.963, 2.75, 21.665], [2.993, 1.148, 18.225], [0.231, 8.145, 15.049], [7.022, 2.567, 17.855], [3.567, 8.0, 23.671], [10.004, 6.721, 17.657], [0.759, 1.001, 23.614], [6.997, 6.407, 17.893], [10.13, 4.54, 19.448], [9.606, 9.734, 17.795], [0.393, 6.366, 19.488], [3.239, 9.751, 21.859], [8.488, 9.752, 21.862], [6.007, 8.0, 23.624], [6.176, 5.319, 15.988], [5.546, 1.625, 12.127], [3.897, 6.727, 16.848], [6.853, 8.811, 13.846], [2.238, 10.212, 14.199], [3.658, 4.318, 15.107], [9.124, 9.08, 12.847], [0.394, 0.028, 15.895], [10.11, 0.775, 13.886], [8.334, 5.127, 15.197], [9.168, 1.484, 16.358], [3.024, 4.833, 13.099], [9.525, 3.114, 14.583], [2.149, 4.105, 20.043], [2.744, 7.046, 14.243], [3.411, 1.013, 16.233], [4.14, 9.944, 18.537], [7.029, 9.755, 17.957], [1.682, 1.457, 12.769], [1.083, 8.263, 13.031]]}, "run_times": ["melt and quench of 2 cells with the learned potential PET-MAD, 64 runs (164 atoms): 2,233 to 5,214 s each on 4 vCPUs (AMD EPYC, Intel Xeon).", "r²SCAN relaxation in VASP, 128 runs (164 atoms): 1,324 to 6,794 s each on 16 vCPUs (AMD EPYC, Intel Xeon).", "HSE06 single point in VASP, 4 runs (164 atoms): 1,535 to 2,508 s each on 16 vCPUs (AMD EPYC)."]}